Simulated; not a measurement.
{"material": "amorphous Nb₀.₇Si₀.₃O₁.₇₁N₀.₄₃ on GaN", "family": "amorphous insulators on GaN and silicon carbide", "design": {"channel": "GaN", "host": "Nb", "guest": "Si", "share": 0.3, "nitrogen": 0.2}, "what": "one periodic stack of amorphous Nb₀.₇Si₀.₃O₁.₇₁N₀.₄₃ and GaN(0001), with two interfaces", "formula": "Ga120Nb25H18N137O68Si11", "method": "Quenched from the melt with the learned potential PET-MAD, and partly relaxed in r²SCAN with the channel's inner planes held. The barriers use this stack's line-up, HSE06 edges for the channel, and dielectric-dependent PBE0 edges for the vibrating glass. The channel is two mirrored halves, whose backs are capped with hydrogen and face each other across a gap.", "check_against_measurements": {"summary": "Barriers for holes were compared with 18 photoemission values from three groups, mostly of simple oxides on GaN. A change of insulator within one group's values was 0.63 eV off, against 1.03 eV for predicting no change, but among the metal oxides alone it was hardly better than predicting no change. Barriers for electrons failed the same check (1.6 eV off, no better than no change), and oxynitrides, the interface's own dipole and the other properties are unchecked.", "properties": {"barrier for holes": {"bar": "missed, with an error in a change of 0.63 eV, where 0.5 was allowed and predicting no change gives 1.03", "least_change_taken_as_resolved": "0.65 eV"}}, "failed": {"barrier for electrons": "an error in a change of 1.63 eV, against a bar of 0.50 and 1.60 for predicting no change"}}, "known_limit": "Against 12 measured cases on GaN and SiC, ten of this method's conduction edges were within about 0.8 eV, as often high as low. MgO's was about 3 eV too low, and that of an oxide of Al and Ti 1.5 eV too high. So a change in the barrier for electrons between insulators was no better than predicting none.", "caveats": ["By our own rule, a cell is partly crystallised if its cations' strongest Bragg peak is over half a perfect crystal's. Glassy ones have 0.15 to 0.4 of it, and some lie between.", "The hybrid's gaps of these glasses can miss those of real films by about 2 eV either way. Silica's is 9.9 eV against a measured 8.9 (Afanas'ev and Stesmans, 2000), and MgO's barriers on GaN are 2.3 eV for holes and 0.1 for electrons, against a measured 1.2 and 2.8 (Supardan and colleagues, 2019)."], "quench_ps": 13.8, "partly_crystallised": false, "strongest_bragg_peak_of_the_cations": 0.183, "barriers_ev": {"electrons": 0.901, "holes": 0.437}, "r2scan_gap_at_one_k_point_ev": 1.746, "largest_force_left_ev_angstrom": 0.068, "structure_from_learned_potential": {"lattice_angstrom": [[9.567, 5.524, 0.0], [-9.567, 5.524, 0.0], [0.0, 0.0, 50.696]], "sites_fractional": [["Ga", 0.0042, 0.5048, 0.5561], ["Ga", 0.1693, 0.8346, 0.5535], ["Ga", 0.0045, 0.0029, 0.5507], ["Ga", 0.1692, 0.3395, 0.5543], ["Ga", 0.3332, 0.6688, 0.5559], ["Ga", 0.3391, 0.1736, 0.5516], ["Ga", 0.5048, 0.5063, 0.552], ["Ga", 0.6651, 0.8349, 0.5541], ["Ga", 0.5105, 0.01, 0.5565], ["Ga", 0.6712, 0.3384, 0.5521], ["Ga", 0.8336, 0.673, 0.5556], ["Ga", 0.8394, 0.1747, 0.5511], ["N", 0.1682, 0.6671, 0.5407], ["N", 0.3395, 0.0043, 0.5423], ["N", 0.1709, 0.1739, 0.5397], ["N", 0.3363, 0.5045, 0.5413], ["N", 0.4992, 0.8381, 0.5426], ["N", 0.5064, 0.3397, 0.5398], ["N", 0.6705, 0.6729, 0.5403], ["N", 0.8341, 0.0026, 0.5415], ["N", 0.6705, 0.1717, 0.5398], ["N", 0.8389, 0.5076, 0.5426], ["N", 0.0014, 0.8336, 0.5409], ["N", 0.0063, 0.342, 0.5406], ["Ga", 0.1668, 0.6658, 0.5027], ["Ga", 0.3346, 0.9999, 0.5029], ["Ga", 0.1676, 0.1686, 0.5017], ["Ga", 0.3334, 0.5009, 0.5027], ["Ga", 0.499, 0.8337, 0.5034], ["Ga", 0.5011, 0.3344, 0.5016], ["Ga", 0.6677, 0.6677, 0.5022], ["Ga", 0.8326, 0.9997, 0.5022], ["Ga", 0.666, 0.1666, 0.5019], ["Ga", 0.8352, 0.5018, 0.5031], ["Ga", 1.0, 0.832, 0.5023], ["Ga", 0.0018, 0.3358, 0.5022], ["N", 0.0, 0.5, 0.4896], ["N", 0.1667, 0.8333, 0.4896], ["N", 0.0, 0.0, 0.4896], ["N", 0.1667, 0.3333, 0.4896], ["N", 0.3333, 0.6667, 0.4896], ["N", 0.3333, 0.1667, 0.4896], ["N", 0.5, 0.5, 0.4896], ["N", 0.6667, 0.8333, 0.4896], ["N", 0.5, 0.0, 0.4896], ["N", 0.6667, 0.3333, 0.4896], ["N", 0.8333, 0.6667, 0.4896], ["N", 0.8333, 0.1667, 0.4896], ["Ga", 0.0, 0.5, 0.451], ["Ga", 0.1667, 0.8333, 0.451], ["Ga", 0.0, 0.0, 0.451], ["Ga", 0.1667, 0.3333, 0.451], ["Ga", 0.3333, 0.6667, 0.451], ["Ga", 0.3333, 0.1667, 0.451], ["Ga", 0.5, 0.5, 0.451], ["Ga", 0.6667, 0.8333, 0.451], ["Ga", 0.5, 0.0, 0.451], ["Ga", 0.6667, 0.3333, 0.451], ["Ga", 0.8333, 0.6667, 0.451], ["Ga", 0.8333, 0.1667, 0.451], ["N", 0.1667, 0.6667, 0.4384], ["N", 0.3333, 1.0, 0.4384], ["N", 0.1667, 0.1667, 0.4384], ["N", 0.3333, 0.5, 0.4384], ["N", 0.5, 0.8333, 0.4384], ["N", 0.5, 0.3333, 0.4384], ["N", 0.6667, 0.6667, 0.4384], ["N", 0.8333, 1.0, 0.4384], ["N", 0.6667, 0.1667, 0.4384], ["N", 0.8333, 0.5, 0.4384], ["N", 0.0, 0.8333, 0.4384], ["N", 1.0, 0.3333, 0.4384], ["Ga", 0.1667, 0.6667, 0.3998], ["Ga", 0.3333, 1.0, 0.3998], ["Ga", 0.1667, 0.1667, 0.3998], ["Ga", 0.3333, 0.5, 0.3998], ["Ga", 0.5, 0.8333, 0.3998], ["Ga", 0.5, 0.3333, 0.3998], ["Ga", 0.6667, 0.6667, 0.3998], ["Ga", 0.8333, 1.0, 0.3998], ["Ga", 0.6667, 0.1667, 0.3998], ["Ga", 0.8333, 0.5, 0.3998], ["Ga", 0.0, 0.8333, 0.3998], ["Ga", 1.0, 0.3333, 0.3998], ["N", 0.0, 0.5, 0.3871], ["N", 0.1667, 0.8333, 0.3871], ["N", 0.0, 0.0, 0.3871], ["N", 0.1667, 0.3333, 0.3871], ["N", 0.3333, 0.6667, 0.3871], ["N", 0.3333, 0.1667, 0.3871], ["N", 0.5, 0.5, 0.3871], ["N", 0.6667, 0.8333, 0.3871], ["N", 0.5, 0.0, 0.3871], ["N", 0.6667, 0.3333, 0.3871], ["N", 0.8333, 0.6667, 0.3871], ["N", 0.8333, 0.1667, 0.3871], ["Ga", 0.0, 0.5, 0.3485], ["Ga", 0.1667, 0.8333, 0.3485], ["Ga", 0.0, 0.0, 0.3485], ["Ga", 0.1667, 0.3333, 0.3485], ["Ga", 0.3333, 0.6667, 0.3485], ["Ga", 0.3333, 0.1667, 0.3485], ["Ga", 0.5, 0.5, 0.3485], ["Ga", 0.6667, 0.8333, 0.3485], ["Ga", 0.5, 0.0, 0.3485], ["Ga", 0.6667, 0.3333, 0.3485], ["Ga", 0.8333, 0.6667, 0.3485], ["Ga", 0.8333, 0.1667, 0.3485], ["N", 0.1667, 0.6667, 0.3359], ["N", 0.3333, 1.0, 0.3359], ["N", 0.1667, 0.1667, 0.3359], ["N", 0.3333, 0.5, 0.3359], ["N", 0.5, 0.8333, 0.3359], ["N", 0.5, 0.3333, 0.3359], ["N", 0.6667, 0.6667, 0.3359], ["N", 0.8333, 1.0, 0.3359], ["N", 0.6667, 0.1667, 0.3359], ["N", 0.8333, 0.5, 0.3359], ["N", 0.0, 0.8333, 0.3359], ["N", 1.0, 0.3333, 0.3359], ["H", 0.3333, 1.0, 0.3158], ["H", 0.1667, 0.1667, 0.3158], ["H", 0.3333, 0.5, 0.3158], ["H", 0.5, 0.8333, 0.3158], ["H", 0.6667, 0.6667, 0.3158], ["H", 0.6667, 0.1667, 0.3158], ["H", 0.8333, 0.5, 0.3158], ["H", 0.0, 0.8333, 0.3158], ["H", 1.0, 0.3333, 0.3158], ["Ga", 0.9975, 0.4992, 0.0008], ["Ga", 0.1597, 0.8264, 0.9989], ["Ga", 0.9983, 0.9963, 0.0004], ["Ga", 0.1653, 0.3359, 0.9995], ["Ga", 0.328, 0.668, 0.0002], ["Ga", 0.3308, 0.1655, 0.0064], ["Ga", 0.5011, 0.4998, 0.9998], ["Ga", 0.6602, 0.8306, 0.0005], ["Ga", 0.5053, 0.0037, 0.999], ["Ga", 0.6677, 0.3339, 0.003], ["Ga", 0.8312, 0.6764, 0.9998], ["Ga", 0.8347, 0.1652, 0.999], ["N", 0.1637, 0.6657, 0.0141], ["N", 0.3321, 0.9972, 0.0108], ["N", 0.1654, 0.1687, 0.0132], ["N", 0.3335, 0.5014, 0.0113], ["N", 0.4963, 0.8337, 0.0128], ["N", 0.4979, 0.3321, 0.0137], ["N", 0.6614, 0.6659, 0.0135], ["N", 0.8306, 0.9961, 0.0121], ["N", 0.6701, 0.1653, 0.0133], ["N", 0.8322, 0.507, 0.012], ["N", 0.0018, 0.835, 0.0133], ["N", 0.9982, 0.332, 0.0127], ["Ga", 0.1665, 0.6666, 0.0516], ["Ga", 0.3331, 0.9972, 0.0512], ["Ga", 0.1649, 0.167, 0.052], ["Ga", 0.3335, 0.5005, 0.0506], ["Ga", 0.4997, 0.8331, 0.0511], ["Ga", 0.5009, 0.3348, 0.0523], ["Ga", 0.6664, 0.6669, 0.0514], ["Ga", 0.8327, 0.9995, 0.0509], ["Ga", 0.6676, 0.1654, 0.0514], ["Ga", 0.8344, 0.5024, 0.0511], ["Ga", 0.0005, 0.8335, 0.0513], ["Ga", 0.9994, 0.3329, 0.0511], ["N", 0.0, 0.5, 0.0639], ["N", 0.1667, 0.8333, 0.0639], ["N", 0.0, 0.0, 0.0639], ["N", 0.1667, 0.3333, 0.0639], ["N", 0.3333, 0.6667, 0.0639], ["N", 0.3333, 0.1667, 0.0639], ["N", 0.5, 0.5, 0.0639], ["N", 0.6667, 0.8333, 0.0639], ["N", 0.5, 0.0, 0.0639], ["N", 0.6667, 0.3333, 0.0639], ["N", 0.8333, 0.6667, 0.0639], ["N", 0.8333, 0.1667, 0.0639], ["Ga", 0.0, 0.5, 0.1025], ["Ga", 0.1667, 0.8333, 0.1025], ["Ga", 0.0, 0.0, 0.1025], ["Ga", 0.1667, 0.3333, 0.1025], ["Ga", 0.3333, 0.6667, 0.1025], ["Ga", 0.3333, 0.1667, 0.1025], ["Ga", 0.5, 0.5, 0.1025], ["Ga", 0.6667, 0.8333, 0.1025], ["Ga", 0.5, 0.0, 0.1025], ["Ga", 0.6667, 0.3333, 0.1025], ["Ga", 0.8333, 0.6667, 0.1025], ["Ga", 0.8333, 0.1667, 0.1025], ["N", 0.1667, 0.6667, 0.1151], ["N", 0.3333, 1.0, 0.1151], ["N", 0.1667, 0.1667, 0.1151], ["N", 0.3333, 0.5, 0.1151], ["N", 0.5, 0.8333, 0.1151], ["N", 0.5, 0.3333, 0.1151], ["N", 0.6667, 0.6667, 0.1151], ["N", 0.8333, 1.0, 0.1151], ["N", 0.6667, 0.1667, 0.1151], ["N", 0.8333, 0.5, 0.1151], ["N", 0.0, 0.8333, 0.1151], ["N", 1.0, 0.3333, 0.1151], ["Ga", 0.1667, 0.6667, 0.1537], ["Ga", 0.3333, 1.0, 0.1537], ["Ga", 0.1667, 0.1667, 0.1537], ["Ga", 0.3333, 0.5, 0.1537], ["Ga", 0.5, 0.8333, 0.1537], ["Ga", 0.5, 0.3333, 0.1537], ["Ga", 0.6667, 0.6667, 0.1537], ["Ga", 0.8333, 1.0, 0.1537], ["Ga", 0.6667, 0.1667, 0.1537], ["Ga", 0.8333, 0.5, 0.1537], ["Ga", 0.0, 0.8333, 0.1537], ["Ga", 1.0, 0.3333, 0.1537], ["N", 0.0, 0.5, 0.1663], ["N", 0.1667, 0.8333, 0.1663], ["N", 0.0, 0.0, 0.1663], ["N", 0.1667, 0.3333, 0.1663], ["N", 0.3333, 0.6667, 0.1663], ["N", 0.3333, 0.1667, 0.1663], ["N", 0.5, 0.5, 0.1663], ["N", 0.6667, 0.8333, 0.1663], ["N", 0.5, 0.0, 0.1663], ["N", 0.6667, 0.3333, 0.1663], ["N", 0.8333, 0.6667, 0.1663], ["N", 0.8333, 0.1667, 0.1663], ["Ga", 0.0, 0.5, 0.2049], ["Ga", 0.1667, 0.8333, 0.2049], ["Ga", 0.0, 0.0, 0.2049], ["Ga", 0.1667, 0.3333, 0.2049], ["Ga", 0.3333, 0.6667, 0.2049], ["Ga", 0.3333, 0.1667, 0.2049], ["Ga", 0.5, 0.5, 0.2049], ["Ga", 0.6667, 0.8333, 0.2049], ["Ga", 0.5, 0.0, 0.2049], ["Ga", 0.6667, 0.3333, 0.2049], ["Ga", 0.8333, 0.6667, 0.2049], ["Ga", 0.8333, 0.1667, 0.2049], ["N", 0.1667, 0.6667, 0.2175], ["N", 0.3333, 1.0, 0.2175], ["N", 0.1667, 0.1667, 0.2175], ["N", 0.3333, 0.5, 0.2175], ["N", 0.5, 0.8333, 0.2175], ["N", 0.5, 0.3333, 0.2175], ["N", 0.6667, 0.6667, 0.2175], ["N", 0.8333, 1.0, 0.2175], ["N", 0.6667, 0.1667, 0.2175], ["N", 0.8333, 0.5, 0.2175], ["N", 0.0, 0.8333, 0.2175], ["N", 1.0, 0.3333, 0.2175], ["H", 0.3333, 1.0, 0.2377], ["H", 0.1667, 0.1667, 0.2377], ["H", 0.3333, 0.5, 0.2377], ["H", 0.5, 0.8333, 0.2377], ["H", 0.6667, 0.6667, 0.2377], ["H", 0.6667, 0.1667, 0.2377], ["H", 0.8333, 0.5, 0.2377], ["H", 0.0, 0.8333, 0.2377], ["H", 1.0, 0.3333, 0.2377], ["O", 0.6337, 0.895, 0.876], ["O", 0.4849, 0.638, 0.6323], ["Si", 0.2071, 0.3871, 0.6746], ["O", 0.7762, 0.1829, 0.8702], ["N", 0.0084, 0.1527, 0.6317], ["Si", 0.0119, 0.6434, 0.7044], ["Nb", 0.1121, 0.1675, 0.8823], ["O", 0.0758, 0.6819, 0.8703], ["O", 0.0202, 0.5222, 0.5941], ["O", 0.0231, 0.9719, 0.6701], ["Si", 0.0972, 0.5807, 0.8901], ["N", 0.789, 0.2449, 0.6324], ["O", 0.1282, 0.6301, 0.9205], ["O", 0.2047, 0.0611, 0.8722], ["Nb", 0.8209, 0.1938, 0.8326], ["Si", 0.8649, 0.2612, 0.8966], ["Nb", 0.7256, 0.0254, 0.7011], ["Nb", 0.9812, 0.3555, 0.7266], ["O", 0.5253, 0.0004, 0.9626], ["O", 0.3942, 0.7728, 0.6666], ["N", 0.2953, 0.6411, 0.5932], ["O", 0.6669, 0.6613, 0.9257], ["N", 0.0769, 0.7388, 0.7322], ["O", 0.9713, 0.2075, 0.9065], ["O", 0.8276, 0.0303, 0.6714], ["O", 0.9214, 0.4745, 0.7131], ["Nb", 0.5189, 0.3674, 0.6124], ["N", 0.6965, 0.3938, 0.6787], ["Si", 0.5631, 0.4951, 0.9342], ["O", 0.6864, 0.7317, 0.6594], ["O", 0.6544, 0.5194, 0.6338], ["N", 0.601, 0.8342, 0.7056], ["O", 0.595, 0.5738, 0.6978], ["O", 0.0998, 0.3643, 0.6993], ["Nb", 0.7183, 0.5768, 0.6747], ["O", 0.5187, 0.5103, 0.5887], ["O", 0.8727, 0.1547, 0.9636], ["O", 0.6575, 0.2981, 0.9683], ["O", 0.1737, 0.7046, 0.6345], ["O", 0.2263, 0.0764, 0.6325], ["O", 0.4594, 0.0641, 0.8796], ["Nb", 0.3107, 0.5111, 0.6172], ["O", 0.3521, 0.5222, 0.684], ["Si", 0.1343, 0.6507, 0.9523], ["Nb", 0.1717, 0.1704, 0.6054], ["Nb", 0.9685, 0.4328, 0.7977], ["N", 0.9272, 0.9616, 0.8737], ["O", 0.3952, 0.1414, 0.931], ["N", 0.1083, 0.5339, 0.8235], ["O", 0.747, 0.2174, 0.9188], ["Si", 0.7425, 0.7891, 0.947], ["O", 0.2309, 0.57, 0.8772], ["O", 0.9314, 0.5817, 0.7875], ["O", 0.8345, 0.7069, 0.88], ["Si", 0.9238, 0.0028, 0.6507], ["O", 0.3526, 0.2135, 0.5875], ["O", 0.5716, 0.0552, 0.5915], ["O", 0.6455, 0.811, 0.5903], ["Nb", 0.7564, 0.8245, 0.8885], ["O", 0.9031, 0.6765, 0.6885], ["O", 0.6123, 0.0868, 0.6869], ["O", 0.1154, 0.8727, 0.9052], ["O", 0.8172, 0.911, 0.9241], ["Nb", 0.5272, 0.9636, 0.8586], ["O", 0.5414, 0.4902, 0.9655], ["Nb", 0.0914, 0.6683, 0.7638], ["Nb", 0.5866, 0.2194, 0.6668], ["O", 0.2859, 0.4109, 0.8199], ["N", 0.305, 0.6925, 0.9631], ["N", 0.1596, 0.3334, 0.5928], ["O", 0.5229, 0.2202, 0.6314], ["O", 0.0808, 0.8419, 0.8355], ["N", 0.2237, 0.7894, 0.7906], ["O", 0.8525, 0.8857, 0.6279], ["Nb", 0.1854, 0.7477, 0.826], ["O", 0.6251, 0.8142, 0.9626], ["O", 0.2464, 0.9085, 0.6699], ["O", 0.415, 0.1765, 0.6823], ["N", 0.366, 0.8289, 0.8441], ["O", 0.831, 0.7603, 0.968], ["O", 0.6648, 0.3255, 0.5897], ["Nb", 0.305, 0.019, 0.9038], ["O", 0.8056, 0.3457, 0.8243], ["O", 0.6419, 0.041, 0.8271], ["O", 0.0484, 0.0227, 0.5861], ["N", 0.2561, 0.3555, 0.8747], ["Nb", 0.9756, 0.2984, 0.621], ["N", 0.163, 0.4356, 0.6439], ["Si", 0.6995, 0.2022, 0.6021], ["O", 0.1336, 0.6523, 0.6852], ["Nb", 0.225, 0.072, 0.6677], ["O", 0.9599, 0.4253, 0.8895], ["O", 0.0184, 0.5054, 0.9652], ["O", 0.845, 0.2233, 0.5865], ["Nb", 0.3973, 0.5516, 0.8922], ["O", 0.2155, 0.2448, 0.6744], ["Nb", 0.6054, 0.2439, 0.9347], ["Si", 0.1621, 0.6733, 0.6029], ["O", 0.5588, 0.6313, 0.8745], ["O", 0.1238, 0.7827, 0.9637], ["O", 0.36, 0.8928, 0.9191], ["Nb", 0.4491, 0.8286, 0.9426], ["O", 0.037, 0.032, 0.9651], ["N", 0.6309, 0.4038, 0.921], ["O", 0.8038, 0.6841, 0.5915], ["O", 0.1667, 0.8058, 0.5888], ["Nb", 0.0245, 0.8421, 0.8711], ["Nb", 0.1771, 0.4117, 0.8435], ["Nb", 0.5156, 0.6989, 0.6779], ["O", 0.1604, 0.3188, 0.963], ["Nb", 0.0249, 0.1648, 0.9453], ["O", 0.0128, 0.2287, 0.8497], ["Nb", 0.6941, 0.7201, 0.6147], ["Si", 0.242, 0.7618, 0.6634], ["N", 0.8392, 0.1707, 0.7278], ["O", 0.4127, 0.4502, 0.9203], ["O", 0.9333, 0.2397, 0.8015], ["O", 0.3564, 0.351, 0.6274], ["O", 0.1507, 0.1449, 0.9168], ["O", 0.4545, 0.7142, 0.9142], ["N", 0.0573, 0.4677, 0.7614]]}, "structure_after_r2scan": {"lattice_angstrom": [[9.567, 5.524, 0.0], [-9.567, 5.524, 0.0], [0.0, 0.0, 50.696]], "sites_fractional": [["Ga", 0.0012, 0.5045, 0.5554], ["Ga", 0.1684, 0.8338, 0.5534], ["Ga", 0.0024, 0.001, 0.5508], ["Ga", 0.1646, 0.3365, 0.555], ["Ga", 0.3302, 0.6661, 0.5559], ["Ga", 0.3361, 0.1722, 0.5511], ["Ga", 0.5034, 0.5041, 0.5515], ["Ga", 0.6625, 0.8327, 0.5541], ["Ga", 0.507, 0.0073, 0.5557], ["Ga", 0.6692, 0.3368, 0.5517], ["Ga", 0.831, 0.6705, 0.5551], ["Ga", 0.8365, 0.1734, 0.5516], ["N", 0.167, 0.6665, 0.5404], ["N", 0.3373, 0.0034, 0.5419], ["N", 0.1679, 0.1725, 0.5397], ["N", 0.3333, 0.5014, 0.5416], ["N", 0.4968, 0.8354, 0.5424], ["N", 0.5041, 0.3376, 0.5395], ["N", 0.6686, 0.6718, 0.54], ["N", 0.8323, 0.0015, 0.5418], ["N", 0.6688, 0.1702, 0.5396], ["N", 0.8359, 0.5061, 0.5419], ["N", 1.0, 0.8321, 0.5409], ["N", 0.0032, 0.3405, 0.5407], ["Ga", 0.1668, 0.6659, 0.5026], ["Ga", 0.3344, 0.9998, 0.5028], ["Ga", 0.1672, 0.1686, 0.5018], ["Ga", 0.3326, 0.5003, 0.5029], ["Ga", 0.4986, 0.8333, 0.5033], ["Ga", 0.5009, 0.3341, 0.5015], ["Ga", 0.6677, 0.6678, 0.5021], ["Ga", 0.8323, 0.9997, 0.5024], ["Ga", 0.6661, 0.1665, 0.5018], ["Ga", 0.8348, 0.5017, 0.5029], ["Ga", 0.9998, 0.8319, 0.5024], ["Ga", 0.0015, 0.3355, 0.5024], ["N", 0.0, 0.5, 0.4896], ["N", 0.1667, 0.8333, 0.4896], ["N", 0.0, 0.0, 0.4896], ["N", 0.1667, 0.3333, 0.4896], ["N", 0.3333, 0.6667, 0.4896], ["N", 0.3333, 0.1667, 0.4896], ["N", 0.5, 0.5, 0.4896], ["N", 0.6667, 0.8333, 0.4896], ["N", 0.5, 0.0, 0.4896], ["N", 0.6667, 0.3333, 0.4896], ["N", 0.8333, 0.6667, 0.4896], ["N", 0.8333, 0.1667, 0.4896], ["Ga", 0.0, 0.5, 0.451], ["Ga", 0.1667, 0.8333, 0.451], ["Ga", 0.0, 0.0, 0.451], ["Ga", 0.1667, 0.3333, 0.451], ["Ga", 0.3333, 0.6667, 0.451], ["Ga", 0.3333, 0.1667, 0.451], ["Ga", 0.5, 0.5, 0.451], ["Ga", 0.6667, 0.8333, 0.451], ["Ga", 0.5, 0.0, 0.451], ["Ga", 0.6667, 0.3333, 0.451], ["Ga", 0.8333, 0.6667, 0.451], ["Ga", 0.8333, 0.1667, 0.451], ["N", 0.1667, 0.6667, 0.4384], ["N", 0.3333, 1.0, 0.4384], ["N", 0.1667, 0.1667, 0.4384], ["N", 0.3333, 0.5, 0.4384], ["N", 0.5, 0.8333, 0.4384], ["N", 0.5, 0.3333, 0.4384], ["N", 0.6667, 0.6667, 0.4384], ["N", 0.8333, 1.0, 0.4384], ["N", 0.6667, 0.1667, 0.4384], ["N", 0.8333, 0.5, 0.4384], ["N", 0.0, 0.8333, 0.4384], ["N", 1.0, 0.3333, 0.4384], ["Ga", 0.1667, 0.6667, 0.3998], ["Ga", 0.3333, 1.0, 0.3998], ["Ga", 0.1667, 0.1667, 0.3998], ["Ga", 0.3333, 0.5, 0.3998], ["Ga", 0.5, 0.8333, 0.3998], ["Ga", 0.5, 0.3333, 0.3998], ["Ga", 0.6667, 0.6667, 0.3998], ["Ga", 0.8333, 1.0, 0.3998], ["Ga", 0.6667, 0.1667, 0.3998], ["Ga", 0.8333, 0.5, 0.3998], ["Ga", 0.0, 0.8333, 0.3998], ["Ga", 1.0, 0.3333, 0.3998], ["N", 0.0, 0.5, 0.3871], ["N", 0.1667, 0.8333, 0.3871], ["N", 0.0, 0.0, 0.3871], ["N", 0.1667, 0.3333, 0.3871], ["N", 0.3333, 0.6667, 0.3871], ["N", 0.3333, 0.1667, 0.3871], ["N", 0.5, 0.5, 0.3871], ["N", 0.6667, 0.8333, 0.3871], ["N", 0.5, 0.0, 0.3871], ["N", 0.6667, 0.3333, 0.3871], ["N", 0.8333, 0.6667, 0.3871], ["N", 0.8333, 0.1667, 0.3871], ["Ga", 0.0, 0.5, 0.3485], ["Ga", 0.1667, 0.8333, 0.3485], ["Ga", 0.0, 0.0, 0.3485], ["Ga", 0.1667, 0.3333, 0.3485], ["Ga", 0.3333, 0.6667, 0.3485], ["Ga", 0.3333, 0.1667, 0.3485], ["Ga", 0.5, 0.5, 0.3485], ["Ga", 0.6667, 0.8333, 0.3485], ["Ga", 0.5, 0.0, 0.3485], ["Ga", 0.6667, 0.3333, 0.3485], ["Ga", 0.8333, 0.6667, 0.3485], ["Ga", 0.8333, 0.1667, 0.3485], ["N", 0.1667, 0.6667, 0.3359], ["N", 0.3333, 1.0, 0.3359], ["N", 0.1667, 0.1667, 0.3359], ["N", 0.3333, 0.5, 0.3359], ["N", 0.5, 0.8333, 0.3359], ["N", 0.5, 0.3333, 0.3359], ["N", 0.6667, 0.6667, 0.3359], ["N", 0.8333, 1.0, 0.3359], ["N", 0.6667, 0.1667, 0.3359], ["N", 0.8333, 0.5, 0.3359], ["N", 0.0, 0.8333, 0.3359], ["N", 1.0, 0.3333, 0.3359], ["H", 0.3333, 1.0, 0.3158], ["H", 0.1667, 0.1667, 0.3158], ["H", 0.3333, 0.5, 0.3158], ["H", 0.5, 0.8333, 0.3158], ["H", 0.6667, 0.6667, 0.3158], ["H", 0.6667, 0.1667, 0.3158], ["H", 0.8333, 0.5, 0.3158], ["H", 0.0, 0.8333, 0.3158], ["H", 1.0, 0.3333, 0.3158], ["Ga", 0.9974, 0.4957, 0.0006], ["Ga", 0.1598, 0.823, 0.9978], ["Ga", 0.9988, 0.9938, 0.0007], ["Ga", 0.1655, 0.3323, 0.999], ["Ga", 0.3277, 0.6652, 0.9996], ["Ga", 0.3329, 0.1642, 0.0058], ["Ga", 0.5019, 0.4973, 0.0], ["Ga", 0.6604, 0.8274, 0.0002], ["Ga", 0.5069, 0.0022, 0.9978], ["Ga", 0.6638, 0.3281, 0.0022], ["Ga", 0.831, 0.6715, 0.9996], ["Ga", 0.8357, 0.162, 0.9988], ["N", 0.1635, 0.663, 0.0137], ["N", 0.3326, 0.9946, 0.0103], ["N", 0.1662, 0.166, 0.013], ["N", 0.3334, 0.4986, 0.0111], ["N", 0.4966, 0.8311, 0.0123], ["N", 0.4977, 0.3309, 0.0143], ["N", 0.6628, 0.6643, 0.0135], ["N", 0.8303, 0.9929, 0.0122], ["N", 0.6714, 0.1623, 0.0132], ["N", 0.8297, 0.5008, 0.0114], ["N", 0.0024, 0.8313, 0.0131], ["N", 0.9992, 0.3294, 0.0126], ["Ga", 0.1665, 0.6664, 0.0513], ["Ga", 0.3332, 0.9968, 0.0508], ["Ga", 0.1653, 0.1671, 0.0517], ["Ga", 0.3333, 0.5001, 0.0504], ["Ga", 0.4996, 0.8329, 0.0508], ["Ga", 0.5007, 0.3345, 0.0524], ["Ga", 0.6665, 0.6669, 0.0514], ["Ga", 0.8323, 0.9991, 0.0508], ["Ga", 0.6676, 0.1649, 0.0512], ["Ga", 0.8335, 0.5012, 0.0508], ["Ga", 0.0007, 0.8329, 0.0511], ["Ga", 0.9996, 0.3325, 0.0509], ["N", 0.0, 0.5, 0.0639], ["N", 0.1667, 0.8333, 0.0639], ["N", 0.0, 0.0, 0.0639], ["N", 0.1667, 0.3333, 0.0639], ["N", 0.3333, 0.6667, 0.0639], ["N", 0.3333, 0.1667, 0.0639], ["N", 0.5, 0.5, 0.0639], ["N", 0.6667, 0.8333, 0.0639], ["N", 0.5, 0.0, 0.0639], ["N", 0.6667, 0.3333, 0.0639], ["N", 0.8333, 0.6667, 0.0639], ["N", 0.8333, 0.1667, 0.0639], ["Ga", 0.0, 0.5, 0.1025], ["Ga", 0.1667, 0.8333, 0.1025], ["Ga", 0.0, 0.0, 0.1025], ["Ga", 0.1667, 0.3333, 0.1025], ["Ga", 0.3333, 0.6667, 0.1025], ["Ga", 0.3333, 0.1667, 0.1025], ["Ga", 0.5, 0.5, 0.1025], ["Ga", 0.6667, 0.8333, 0.1025], ["Ga", 0.5, 0.0, 0.1025], ["Ga", 0.6667, 0.3333, 0.1025], ["Ga", 0.8333, 0.6667, 0.1025], ["Ga", 0.8333, 0.1667, 0.1025], ["N", 0.1667, 0.6667, 0.1151], ["N", 0.3333, 1.0, 0.1151], ["N", 0.1667, 0.1667, 0.1151], ["N", 0.3333, 0.5, 0.1151], ["N", 0.5, 0.8333, 0.1151], ["N", 0.5, 0.3333, 0.1151], ["N", 0.6667, 0.6667, 0.1151], ["N", 0.8333, 1.0, 0.1151], ["N", 0.6667, 0.1667, 0.1151], ["N", 0.8333, 0.5, 0.1151], ["N", 0.0, 0.8333, 0.1151], ["N", 1.0, 0.3333, 0.1151], ["Ga", 0.1667, 0.6667, 0.1537], ["Ga", 0.3333, 1.0, 0.1537], ["Ga", 0.1667, 0.1667, 0.1537], ["Ga", 0.3333, 0.5, 0.1537], ["Ga", 0.5, 0.8333, 0.1537], ["Ga", 0.5, 0.3333, 0.1537], ["Ga", 0.6667, 0.6667, 0.1537], ["Ga", 0.8333, 1.0, 0.1537], ["Ga", 0.6667, 0.1667, 0.1537], ["Ga", 0.8333, 0.5, 0.1537], ["Ga", 0.0, 0.8333, 0.1537], ["Ga", 1.0, 0.3333, 0.1537], ["N", 0.0, 0.5, 0.1663], ["N", 0.1667, 0.8333, 0.1663], ["N", 0.0, 0.0, 0.1663], ["N", 0.1667, 0.3333, 0.1663], ["N", 0.3333, 0.6667, 0.1663], ["N", 0.3333, 0.1667, 0.1663], ["N", 0.5, 0.5, 0.1663], ["N", 0.6667, 0.8333, 0.1663], ["N", 0.5, 0.0, 0.1663], ["N", 0.6667, 0.3333, 0.1663], ["N", 0.8333, 0.6667, 0.1663], ["N", 0.8333, 0.1667, 0.1663], ["Ga", 0.0, 0.5, 0.2049], ["Ga", 0.1667, 0.8333, 0.2049], ["Ga", 0.0, 0.0, 0.2049], ["Ga", 0.1667, 0.3333, 0.2049], ["Ga", 0.3333, 0.6667, 0.2049], ["Ga", 0.3333, 0.1667, 0.2049], ["Ga", 0.5, 0.5, 0.2049], ["Ga", 0.6667, 0.8333, 0.2049], ["Ga", 0.5, 0.0, 0.2049], ["Ga", 0.6667, 0.3333, 0.2049], ["Ga", 0.8333, 0.6667, 0.2049], ["Ga", 0.8333, 0.1667, 0.2049], ["N", 0.1667, 0.6667, 0.2175], ["N", 0.3333, 1.0, 0.2175], ["N", 0.1667, 0.1667, 0.2175], ["N", 0.3333, 0.5, 0.2175], ["N", 0.5, 0.8333, 0.2175], ["N", 0.5, 0.3333, 0.2175], ["N", 0.6667, 0.6667, 0.2175], ["N", 0.8333, 1.0, 0.2175], ["N", 0.6667, 0.1667, 0.2175], ["N", 0.8333, 0.5, 0.2175], ["N", 0.0, 0.8333, 0.2175], ["N", 1.0, 0.3333, 0.2175], ["H", 0.3333, 1.0, 0.2377], ["H", 0.1667, 0.1667, 0.2377], ["H", 0.3333, 0.5, 0.2377], ["H", 0.5, 0.8333, 0.2377], ["H", 0.6667, 0.6667, 0.2377], ["H", 0.6667, 0.1667, 0.2377], ["H", 0.8333, 0.5, 0.2377], ["H", 0.0, 0.8333, 0.2377], ["H", 1.0, 0.3333, 0.2377], ["O", 0.6298, 0.8617, 0.8751], ["O", 0.4762, 0.6253, 0.6311], ["Si", 0.1937, 0.3698, 0.6749], ["O", 0.7747, 0.157, 0.8688], ["N", 0.9984, 0.1375, 0.6324], ["Si", 0.9941, 0.6196, 0.7045], ["Nb", 0.1073, 0.1439, 0.8827], ["O", 0.0764, 0.6584, 0.8693], ["O", 0.0125, 0.5264, 0.5923], ["O", 0.0197, 0.9593, 0.67], ["Si", 0.0936, 0.5569, 0.8897], ["N", 0.7709, 0.2284, 0.6326], ["O", 0.1248, 0.6105, 0.92], ["O", 0.2036, 0.0409, 0.8717], ["Nb", 0.8257, 0.1593, 0.8317], ["Si", 0.8569, 0.2391, 0.8955], ["Nb", 0.714, 0.0084, 0.7014], ["Nb", 0.9673, 0.334, 0.7265], ["O", 0.5214, 0.9796, 0.962], ["O", 0.3769, 0.7532, 0.6657], ["N", 0.287, 0.6327, 0.5929], ["O", 0.6672, 0.6446, 0.9254], ["N", 0.0682, 0.7142, 0.7321], ["O", 0.9641, 0.1891, 0.9064], ["O", 0.8191, 0.0133, 0.6721], ["O", 0.9032, 0.451, 0.7134], ["Nb", 0.5114, 0.3616, 0.612], ["N", 0.6965, 0.3851, 0.6745], ["Si", 0.5654, 0.4797, 0.9349], ["O", 0.6748, 0.7196, 0.6594], ["O", 0.6493, 0.5143, 0.6327], ["N", 0.5852, 0.8154, 0.7049], ["O", 0.5741, 0.5473, 0.696], ["O", 0.079, 0.3368, 0.6984], ["Nb", 0.707, 0.5647, 0.674], ["O", 0.5212, 0.5034, 0.5877], ["O", 0.8668, 0.1497, 0.9632], ["O", 0.6019, 0.2517, 0.9702], ["O", 0.1608, 0.6896, 0.6339], ["O", 0.2232, 0.0683, 0.6322], ["O", 0.4559, 0.0307, 0.8737], ["Nb", 0.2958, 0.5037, 0.6181], ["O", 0.3337, 0.5083, 0.6843], ["Si", 0.1329, 0.6395, 0.9516], ["Nb", 0.1676, 0.1627, 0.6065], ["Nb", 0.9625, 0.4059, 0.7979], ["N", 0.9251, 0.9376, 0.8738], ["O", 0.3988, 0.1287, 0.9243], ["N", 0.0993, 0.5049, 0.8244], ["O", 0.7366, 0.1952, 0.9173], ["Si", 0.7439, 0.7733, 0.9465], ["O", 0.2257, 0.5423, 0.8777], ["O", 0.9188, 0.5482, 0.7873], ["O", 0.8353, 0.6815, 0.8794], ["Si", 0.9173, 0.9871, 0.6516], ["O", 0.344, 0.2108, 0.5868], ["O", 0.5643, 0.0495, 0.5905], ["O", 0.6397, 0.8035, 0.59], ["Nb", 0.7555, 0.7968, 0.8883], ["O", 0.886, 0.6592, 0.6903], ["O", 0.6127, 0.0789, 0.686], ["O", 0.1243, 0.8488, 0.9033], ["O", 0.816, 0.893, 0.9236], ["Nb", 0.5284, 0.926, 0.8553], ["O", 0.5431, 0.4848, 0.966], ["Nb", 0.0784, 0.64, 0.7634], ["Nb", 0.6016, 0.2103, 0.6623], ["O", 0.2903, 0.3965, 0.8204], ["N", 0.3014, 0.6755, 0.9622], ["N", 0.145, 0.325, 0.5936], ["O", 0.519, 0.2115, 0.6282], ["O", 0.0839, 0.8218, 0.8356], ["N", 0.2123, 0.7574, 0.7904], ["O", 0.8458, 0.8729, 0.6283], ["Nb", 0.1823, 0.7186, 0.8256], ["O", 0.628, 0.8005, 0.9624], ["O", 0.2316, 0.89, 0.6699], ["O", 0.4193, 0.1611, 0.6767], ["N", 0.3682, 0.7892, 0.8409], ["O", 0.8326, 0.7404, 0.9668], ["O", 0.6614, 0.323, 0.5887], ["Nb", 0.3136, 0.9939, 0.899], ["O", 0.7945, 0.301, 0.8222], ["O", 0.6526, 0.9987, 0.8251], ["O", 0.0472, 0.0195, 0.586], ["N", 0.2532, 0.3311, 0.8751], ["Nb", 0.9663, 0.2807, 0.622], ["N", 0.1456, 0.4179, 0.6445], ["Si", 0.6891, 0.1964, 0.6019], ["O", 0.1118, 0.6296, 0.684], ["Nb", 0.226, 0.0619, 0.6679], ["O", 0.9523, 0.4039, 0.8888], ["O", 0.0116, 0.4985, 0.965], ["O", 0.8382, 0.2178, 0.5871], ["Nb", 0.3949, 0.5238, 0.8923], ["O", 0.2122, 0.2335, 0.6738], ["Nb", 0.5984, 0.2223, 0.9345], ["Si", 0.1555, 0.6698, 0.6022], ["O", 0.5555, 0.6004, 0.8746], ["O", 0.1298, 0.7764, 0.9626], ["O", 0.3722, 0.8747, 0.917], ["Nb", 0.4506, 0.8081, 0.9419], ["O", 0.0243, 0.0189, 0.9652], ["N", 0.6415, 0.3917, 0.9236], ["O", 0.8008, 0.6798, 0.5909], ["O", 0.1738, 0.8094, 0.5886], ["Nb", 0.0247, 0.8189, 0.8705], ["Nb", 0.1761, 0.389, 0.8436], ["Nb", 0.5012, 0.6825, 0.6776], ["O", 0.1556, 0.309, 0.9626], ["Nb", 0.0185, 0.1544, 0.9451], ["O", 0.014, 0.201, 0.8502], ["Nb", 0.6883, 0.7109, 0.6142], ["Si", 0.225, 0.7431, 0.6633], ["N", 0.8261, 0.1508, 0.7286], ["O", 0.4156, 0.4233, 0.9202], ["O", 0.9501, 0.2211, 0.8022], ["O", 0.3474, 0.3475, 0.6267], ["O", 0.1387, 0.1251, 0.9177], ["O", 0.4504, 0.6845, 0.9149], ["N", 0.0493, 0.4423, 0.7612]]}, "definitions": "The barrier for holes is the channel's valence edge less the insulator's, and that for electrons is the insulator's conduction edge less the channel's. By our own rule, the glass's valence edge passes over one filled level for every 20 anions, which in oxides usually puts it 0.2 to 0.7 eV under the highest, and with nitrogen can put it further. Its conduction edge passes over up to as many empty levels that are spread over fewer than ten atoms.", "run_times": ["r²SCAN and HSE06 on the channel's crystal (4 atoms): 11 s on 16 vCPUs (Intel Xeon).", "melt, quench and vibrations of the glass with PET-MAD, 6 runs (107 atoms): 812 to 2,310 s each on 4 vCPUs (AMD EPYC, Intel Xeon).", "r²SCAN relaxation of the glass in the DFT code, 6 runs (107 atoms): 231 to 570 s each on 16 vCPUs (AMD EPYC, Intel Xeon).", "levels of the glass in the DFT code, once with HSE06 and twice with dielectric-dependent PBE0, 6 runs (107 atoms): 359 to 944 s each on 16 vCPUs (AMD EPYC, Intel Xeon).", "melt and quench of the insulator on the channel with PET-MAD, 10 runs (289 atoms): 555 to 2,943 s each on 16 vCPUs (AMD EPYC, Intel Xeon).", "r²SCAN relaxation of the stack in the DFT code, 10 runs (379 atoms): 423 to 1,309 s each on 16 vCPUs (AMD EPYC, Intel Xeon)."]}